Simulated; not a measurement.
{"formula": "Ta4WGeB2", "space_group": "I4/mcm", "property": "optical response and colour of a metal", "method": {"name": "r²SCAN", "program": "dft", "known_error": "In our tests on 21 metals, its reflectance near 633 nm missed the measured one by 4 percentage points in the median, but by 19 to 28 in copper, TiN and AuAl₂, and in an earlier test by 38 in VN."}, "notes": ["The spectrum is that of independent particles, without local fields or spin–orbit coupling. The free electrons' damping isn't calculated, but taken as 0.1 eV. The transitions between bands are smeared by 0.1 eV, and their lifetimes, which would smooth peaks and dips, are left out.", "A reflectance is a flat surface's at normal incidence, and the colour is that of its mirror reflection in daylight. They and ε are means over polarisations. The film is free-standing and has that mean ε, and the sunlight is AM1.5G. The sphere is far smaller than the wavelength, and a value for a range is a mean over photon energy.", "The lowest plasmon is taken as the first energy at which ε₁ rises through zero with an ε₂ under 2, or under 5 if that zero is sharp. The strongest peak of energy loss can lie far higher. Over 8 eV ε₁ often grazes zero, so the plasmon can be many eV wide, and another zero could have counted. Its energy hasn't been tested against measurement."], "values": {"unscreened_plasma_energy_of_free_electrons_eV": 3.41, "least_unscreened_plasma_energy_over_polarisations_eV": 3.36, "polarisation_of_plasmon_and_onset": "none, as they are those of the mean ε", "lowest_plasmon_eV": 22.74, "interband_onset_eV": null, "reflectance_percent": {"450 nm": 49, "550 nm": 50, "633 nm": 52, "650 nm": 52}, "permittivity_at_633_nm": {"ε1": 4.8, "ε2": 22}, "interband_ε2": {"0.5 eV": 56, "0.75 eV": 50, "1 eV": 38, "1.25 eV": 31, "1.5 eV": 25, "2 eV": 21, "3 eV": 15, "5 eV": 12}, "colour_CIELAB": {"L*": 76, "a*": 1, "b*": 1, "C*": 2}, "sunlight_absorbed_by_an_opaque_piece_percent": 45, "daylight_through_a_10_nm_film_percent": 23, "width_of_hyperbolic_range_eV": 0.0, "absorption_of_a_small_sphere_in_water_um2_per_um3": {"400 to 700 nm": 12, "700 to 1350 nm": 4.9}, "mean_interband_ε2_from_800_to_2500_nm": 39}, "structure": {"cell": {"a": 6.185, "c": 11.596}, "sites": [["Ta", "16l", 0.166, 0.666, 0.1378], ["W", "4c", 0, 0, 0], ["Ge", "4a", 0, 0, 0.25], ["B", "8h", 0.3786, 0.8786, 0]], "relaxed_in": "r²SCAN", "starting_structure": "a calculated one, made by putting other elements into a structure from the Materials Project or the Crystallography Open Database and relaxing it with the learned potential PET-OMat"}, "ground_state": {"method": "r²SCAN", "program": "dft", "energy_above_hull_meV_per_atom": 0, "magnetic_order": "none"}, "notes_on_the_results": {"notes": ["The free electrons' plasma energy is 3.41 eV (3.4 across c and 3.5 along c). The mean ε₁ first rises through zero at 0.60 eV, but with an ε₂ of 58 that is too damped to count as a plasmon. The lowest zero that is sharp, or has little loss, is the plasmon at 22.74 eV.", "The mean ε₂ of the transitions between bands is already over 1 at 0.3 eV, the lowest energy that is looked at, so no onset is given. A clear window, in which it stays under 1 just above the plasmon, is looked for only where the plasmon lies under 5 eV.", "The absorption of a small sphere of it in water has no strong, clear peak between 0.5 and 5 eV, but rises to 35 μm² per μm³ by 5 eV. The sphere's plasmon needs ε₁ near −3.5 and a small ε₂.", "From 0.55 eV to 1.55 eV, ε₁ is negative for one polarisation and positive for another, and that is the widest of several such stretches. But to count as hyperbolic it has to be larger in size than ε₂ in both, and no such range is 0.05 eV wide. Within that stretch it comes nearest at 0.65 eV, where ε is 5.3 + 55i across c and −5.6 + 58i along c."]}, "run_times": {"this_property": ["r²SCAN single point with independent-particle optics (16 atoms, 245 k-points, 207 bands, k·p interpolation between the k-points): 1.9 min on 4 vCPUs (AMD EPYC)."]}}